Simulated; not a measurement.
{"material": "amorphous Hf₅₅Al₄₅ oxide", "family": "optical oxide films and glasses", "design": {"base": "Hf", "second": "Al", "second_percent": 45, "third": null, "third_percent": 0, "fourth": null, "fourth_percent": 0}, "nominal_atomic_percent": {"Al": 16.22, "Hf": 19.82, "O": 63.96}, "method": "One cell of this glass, which learned potentials quenched from the melt and DFT then relaxed. One cell's values scatter about the glass's. Springs kept the hot anions from pairing. So fast a quench leaves more disorder than a real glass has, and the composition may really crystallise or unmix. VASP then calculated the cells in r²SCAN+rVV10 at one k-point, without spin. A cell counts as relaxed if no force is over 0.15 eV/Å. A learned potential proposes how the ions follow a strain or a field, and directions in which it slides are pinned. That can leave one cell's modulus a fifth too high. The moduli are Voigt's averages, an upper bound. Neighbours are counted within 1.32 times the cation's usual distance to its three nearest anions, and their means are over the cations. The mean bond length averages each kind of bond's median. The formation energy is from the elements' crystals and molecules, whose runs had their own cutoff and k-meshes, with no correction. The electrons' responses are plain r²SCAN's. The spectrum is of independent electrons on a finer mesh, with the empty bands raised by HSE06's shift. Tauc's line is fitted where α is 30,000 to 200,000 per cm, and no gap is given where it ends well below the cells' lowest transitions. The index is at 633 nm, from ε∞ in a finite field, with that spectrum's dispersion.", "check_against_measurements": {"summary": "Against measurements on dense films and bulk glasses of oxides and oxynitrides, this method's mean error, and its root-mean-square error in a change, were: density 1% low and 5% (45 cases); Young's modulus 18% low and 21% (29 cases); index 1% high and 3% (34 cases); dielectric constant κ 3% low and 37% (76 cases); Tauc gap 13% low and 23% (31 cases, and 1 with no value). Over amorphous materials of all sorts, they were 1% high and 2% for 50 bond lengths, and 1% high and 13% for 53 coordination numbers. No formation energy or thermal conductivity was compared.", "properties": {"density": {"bar": "met", "least_change_taken_as_resolved": "12%"}, "Young's modulus": {"bar": "missed, with an error in a change of 21% (23% among films), against a bar of 11% and 64% for predicting no change", "least_change_taken_as_resolved": "26%"}, "refractive index": {"bar": "missed, with an error in a change of 4.1% among films, against a bar of 3.5% and 19% for predicting no change", "least_change_taken_as_resolved": "7%"}, "dielectric constant κ": {"bar": "missed, with an error in a change of 37% (45% among films), against a bar of 15% and 90% for predicting no change", "least_change_taken_as_resolved": "57%"}, "Tauc gap": {"bar": "missed, with an error in a change of 23%, against a bar of 9% and 39% for predicting no change", "least_change_taken_as_resolved": "26%"}, "mean bond length": {"bar": "missed, with an error in a change of 2.7% among films, against a bar of 2% and 22% for predicting no change", "least_change_taken_as_resolved": "4%"}, "mean coordination number": {"bar": "missed, with an error in a change of 13% (15% among films), against a bar of 10% and 69% for predicting no change", "least_change_taken_as_resolved": "17%"}}}, "atoms_in_the_cell": {"Al": 16, "Hf": 20, "O": 64}, "density_g_per_cm3": 7.568, "youngs_modulus_gpa": 193.256, "mean_coordination": 5.917, "mean_bond_length_angstrom": 2.021, "formation_energy_ev_per_atom": -3.544, "static_dielectric_constant": 16.687, "refractive_index": 1.98, "tauc_gap_ev": 5.55, "bulk_modulus_gpa": 159.793, "shear_modulus_gpa": 74.419, "electronic_dielectric_constant": 3.824, "hse06_gap_between_levels_at_gamma_ev": 5.413, "failures": [], "structure_from_the_learned_potential": {"cubic_cell_side_angstrom": 10.346, "positions_angstrom": {"Al": [[1.509, 9.074, 1.657], [5.65, 1.325, 5.339], [5.857, 3.789, 4.278], [0.698, 6.815, 3.232], [9.202, 7.241, 7.791], [7.806, 6.338, 3.794], [7.474, 1.126, 1.229], [9.05, 9.044, 10.22], [6.522, 3.335, 10.126], [8.271, 3.868, 2.321], [1.899, 7.349, 7.42], [4.39, 1.028, 0.875], [1.375, 10.196, 8.806], [10.164, 5.675, 5.695], [1.993, 2.765, 9.532], [8.832, 0.715, 8.152]], "Hf": [[4.064, 6.357, 2.508], [7.368, 6.371, 0.354], [5.299, 9.106, 2.816], [4.58, 5.34, 9.184], [3.969, 9.375, 6.49], [5.155, 6.479, 5.885], [4.24, 2.995, 7.111], [2.837, 1.171, 3.922], [2.692, 4.206, 4.447], [0.473, 9.344, 5.565], [0.7, 2.069, 1.906], [0.713, 2.529, 6.583], [3.804, 8.167, 10.296], [1.223, 6.063, 10.25], [9.582, 3.691, 9.723], [7.442, 9.362, 5.693], [6.307, 9.149, 8.962], [8.949, 1.885, 4.393], [7.517, 4.036, 7.253], [8.875, 9.315, 2.692]], "O": [[4.638, 1.034, 6.798], [1.799, 9.178, 7.382], [9.842, 3.417, 2.881], [9.581, 6.102, 4.052], [7.339, 1.017, 5.3], [0.217, 1.965, 10.328], [6.709, 5.421, 4.851], [0.981, 7.185, 1.507], [5.64, 7.239, 9.534], [1.833, 1.487, 8.216], [7.761, 0.003, 10.148], [8.842, 5.736, 6.904], [2.871, 6.748, 8.828], [4.218, 0.475, 2.56], [1.016, 4.432, 5.554], [1.652, 0.37, 2.421], [5.643, 7.352, 1.677], [4.755, 7.478, 4.093], [9.136, 10.053, 4.568], [5.983, 8.229, 6.719], [0.491, 3.749, 8.192], [9.053, 1.079, 2.325], [4.323, 9.28, 8.482], [0.623, 1.564, 4.534], [8.123, 7.825, 9.094], [8.253, 7.978, 1.214], [5.831, 5.516, 7.547], [2.203, 5.954, 3.516], [8.044, 2.976, 0.79], [0.472, 8.534, 3.577], [7.277, 3.041, 3.492], [7.683, 5.509, 2.234], [3.373, 6.097, 0.607], [7.719, 4.679, 9.228], [7.351, 10.221, 7.614], [9.979, 0.78, 6.734], [6.975, 10.18, 2.424], [0.437, 7.008, 8.551], [3.448, 7.408, 6.439], [7.526, 8.067, 3.978], [4.577, 4.677, 3.375], [8.397, 2.432, 8.409], [2.617, 2.494, 5.8], [2.282, 2.912, 2.963], [1.286, 4.109, 0.295], [4.641, 2.323, 4.293], [0.831, 7.157, 5.963], [2.094, 9.282, 10.199], [5.686, 3.233, 8.576], [5.337, 9.914, 4.846], [3.261, 8.396, 1.997], [3.21, 3.892, 8.646], [6.098, 3.136, 6.031], [3.976, 4.732, 5.94], [5.746, 4.837, 0.398], [5.107, 9.717, 0.411], [2.989, 1.851, 0.323], [9.025, 3.27, 5.904], [5.912, 1.897, 0.686], [9.089, 8.467, 6.522], [2.495, 9.906, 5.111], [9.529, 5.597, 0.184], [10.18, 9.462, 1.153], [9.97, 9.897, 8.937]]}}, "structure_relaxed_by_dft": {"cubic_cell_side_angstrom": 10.331, "positions_angstrom": {"Al": [[1.514, 9.066, 1.652], [5.646, 1.325, 5.337], [5.862, 3.773, 4.287], [0.706, 6.802, 3.226], [9.196, 7.24, 7.785], [7.803, 6.327, 3.795], [7.464, 1.133, 1.227], [9.037, 9.03, 10.196], [6.505, 3.341, 10.116], [8.27, 3.869, 2.315], [1.898, 7.328, 7.41], [4.36, 1.038, 0.877], [1.369, 10.177, 8.793], [10.147, 5.649, 5.689], [1.952, 2.764, 9.5], [8.806, 0.719, 8.149]], "Hf": [[4.061, 6.345, 2.499], [7.346, 6.372, 0.355], [5.286, 9.105, 2.808], [4.572, 5.329, 9.167], [3.968, 9.347, 6.472], [5.148, 6.459, 5.87], [4.211, 2.966, 7.118], [2.823, 1.166, 3.929], [2.709, 4.2, 4.455], [0.476, 9.322, 5.558], [0.751, 2.099, 1.85], [0.708, 2.526, 6.572], [3.804, 8.152, 10.277], [1.229, 6.025, 10.24], [9.545, 3.682, 9.706], [7.437, 9.358, 5.674], [6.295, 9.147, 8.951], [8.952, 1.884, 4.376], [7.494, 4.06, 7.23], [8.875, 9.312, 2.683]], "O": [[4.63, 1.012, 6.788], [1.799, 9.155, 7.375], [9.844, 3.401, 2.853], [9.576, 6.085, 4.043], [7.331, 1.018, 5.268], [0.204, 1.938, 10.264], [6.733, 5.395, 4.874], [0.983, 7.165, 1.501], [5.629, 7.233, 9.515], [1.843, 1.478, 8.187], [7.755, 0.021, 10.119], [8.838, 5.731, 6.908], [2.88, 6.729, 8.809], [4.205, 0.484, 2.555], [1.026, 4.42, 5.557], [1.631, 0.376, 2.427], [5.617, 7.355, 1.651], [4.769, 7.465, 4.084], [9.136, 10.045, 4.56], [5.964, 8.212, 6.683], [0.517, 3.747, 8.208], [9.047, 1.076, 2.306], [4.315, 9.258, 8.466], [0.633, 1.562, 4.551], [8.102, 7.816, 9.074], [8.224, 7.984, 1.202], [5.845, 5.528, 7.538], [2.212, 5.945, 3.515], [8.021, 2.971, 0.793], [0.472, 8.516, 3.569], [7.275, 3.04, 3.483], [7.668, 5.505, 2.236], [3.36, 6.071, 0.599], [7.694, 4.678, 9.224], [7.331, 10.209, 7.59], [9.941, 0.794, 6.724], [6.963, 10.168, 2.413], [0.444, 6.996, 8.55], [3.438, 7.377, 6.423], [7.529, 8.055, 3.962], [4.593, 4.694, 3.415], [8.365, 2.442, 8.391], [2.613, 2.484, 5.785], [2.297, 2.913, 2.972], [1.257, 4.064, 0.355], [4.631, 2.327, 4.296], [0.825, 7.139, 5.956], [2.097, 9.276, 10.182], [5.654, 3.255, 8.573], [5.33, 9.908, 4.831], [3.256, 8.381, 1.999], [3.185, 3.878, 8.654], [6.087, 3.115, 6.036], [3.982, 4.706, 5.969], [5.729, 4.839, 0.414], [5.092, 9.718, 0.405], [2.928, 1.848, 0.348], [9.015, 3.283, 5.888], [5.888, 1.901, 0.683], [9.074, 8.458, 6.514], [2.487, 9.868, 5.094], [9.515, 5.588, 0.186], [10.174, 9.44, 1.136], [9.95, 9.866, 8.903]]}}, "run_times": ["melt and quench on the learned potential PET-MAD-S 1.6, 4 runs (97 to 100 atoms): 4,028 to 4,944 s each on 4 vCPUs (AMD EPYC, Intel Xeon).", "r²SCAN+rVV10 relaxation in VASP, 6 runs (97 to 100 atoms): 232 to 399 s each on 16 vCPUs (AMD EPYC, Intel Xeon).", "r²SCAN response to a field in VASP, 4 runs (97 to 100 atoms): 766 to 1,595 s each on 16 vCPUs (AMD EPYC, Intel Xeon).", "r²SCAN+rVV10 force constants in VASP, 4 runs (97 to 100 atoms): 550 to 874 s each on 16 vCPUs (AMD EPYC, Intel Xeon).", "r²SCAN+rVV10 elastic constants in VASP, 6 runs (97 to 100 atoms): 650 to 1,843 s each on 16 vCPUs (AMD EPYC, Intel Xeon).", "HSE06 levels in VASP, 4 runs (97 to 100 atoms): 132 to 432 s each on 16 vCPUs (AMD EPYC, Intel Xeon).", "r²SCAN optical spectrum in VASP, 4 runs (97 to 100 atoms): 400 to 809 s each on 16 vCPUs (AMD EPYC, Intel Xeon).", "melt and quench on the learned potential PET-MAD-S 1.6 (with VASP's single points, to correct its pressure), 2 runs (97 to 100 atoms): 3,298 to 6,639 s each on 4 vCPUs (AMD EPYC, Intel Xeon)."]}